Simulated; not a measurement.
{"material": "amorphous SiO₂/largely crystalline HfO₂ with an oxide layer of 75% V and 25% Sr", "family": "dipole layers between amorphous silica and largely crystalline hafnia", "design": {"dopant": "V", "codopant": "Sr", "share": 25}, "added_cations_1e14_per_cm2": {"Sr": 1.81, "V": 5.44}, "method": "Learned potentials made this structure. NEP89 quenched the two films, and PET-MAD relaxed them, and then, with every mass set to 25 u, melted the middle of the stack at 5000 K, held it at 3200 K for 4.5 ps, cooled it to 1400 K in 9 ps and then to 100 K, and relaxed it. r²SCAN at 500 eV (PAW, Γ point, dipole correction) then relaxed it for up to 12 steps, towards 0.12 eV/Å. Atoms tagged 0 stayed where the potentials put them, and those tagged 2 moved as one body. The undoped stacks' and crystalline oxides' values were calculated beforehand in the DFT code, with the same PAW files. A threshold shift is the vacuum step of a blank, which is the same stack with a layer of HfO₂, less this stack's.", "check_against_measurements": "This method missed its check: for six elements, differences between mean shifts were 0.32 V off, where 0.25 was allowed and predicting no change gives 0.44. That supports a large change's direction, and not its size. The other quantities are unchecked. Measured with Sr alone, in other stacks: the most negative of five caps of unknown dose (Kirsch et al., Applied Physics Letters, 2008), whose shifts were 0.25 to 0.6 V in size (Sivasubramani et al., VLSI Symposium 2007). No measured shift was compared for V.", "limits": "There is no silicon channel, gate metal or fixed charge, and the layer was put at the interface by hand. The potentials have no explicit long-range electrostatics. PET-MAD's energies favour large dipoles more than r²SCAN's do, so it probably exaggerates differences between layers. The slab's free faces can set its gap. The melt's height is fixed by an assumed volume for each oxide, which the added thickness mostly repeats.", "note": "This is one small glass. Its step scatters from glass to glass by 0.6 to 1.2 V, depending on the layer, so only the mean of many is a prediction. A state's shares are as the DFT code divides it among the atoms, and another division would give other shares.", "zero_of_the_shifts": "The blank only adds HfO₂ to HfO₂, which should shift nothing, yet its vacuum step lies 0.26 ± 0.05 V from that of the stack with no layer, for an unknown cause. So the zero of these shifts is unsure by about that much, and those from the blank were mostly more negative than the measured ones.", "threshold_shift_of_all_cells_V": {"mean": -0.378, "standard_error": 0.071, "cells": 126, "mean_from_the_stack_with_no_layer": -0.111}, "r2SCAN": {"vacuum_step_hafnia_less_silica_eV": -1.454, "slab_gap_eV": 1.698, "highest_filled_state_shares": {"Si": 0.03, "O": 0.95, "Hf": 0.0, "Sr": 0.01, "V": 0.0}, "lowest_empty_state_shares": {"Si": 0.0, "O": 0.25, "Hf": 0.03, "Sr": 0.0, "V": 0.72}, "threshold_shift_V": -0.147, "largest_force_left_eV_per_angstrom": 0.103, "dopants": {"Sr": {"effective_coordination_number": 4.56, "oxygen_bond_angstrom": 2.559, "share_of_its_oxygens_on_Si": 0.27, "share_of_its_oxygens_on_Hf": 0.73}, "V": {"effective_coordination_number": 4.11, "oxygen_bond_angstrom": 1.751, "share_of_its_oxygens_on_Si": 0.15, "share_of_its_oxygens_on_Hf": 0.7}}, "Si_O_Si_bridges": 42, "oxygens_on_one_Si": 12, "O_O_bonds": 0}, "structure_from_the_learned_potentials": {"cell_angstrom": [10.5, 10.5, 30.0], "elements": "Si Si Si Si O Si O O O O O O O O Si O Si O O O O Si Si O Si O Si Si O Si O Si O O Si O O Si Si O Si O O O Si O Si O O O O O O O O Si O O O Si O O O O O O Si O O O Si O O O O Hf Hf Hf O O Hf O Hf O Hf O O Hf O O Hf Hf O O Hf Hf O O Hf Hf O O O O Hf O O Hf O Hf O O Hf O O O O O O O Hf O O O O Hf Hf O O O O O Hf Hf O O O O O O O O Hf Hf O O Sr V O O V V O V V O Sr V O O O O O O O O O O O", "tags": "1011010101001010100110011001000000101001000111001101111100101101010111101222222221111221111221211111112211122121212122121112112122111222121222221111111111111111111111111", "positions_angstrom": [[7.105, 10.448, 10.666], [0.029, 0.477, 6.353], [7.111, 2.928, 10.978], [1.906, 0.404, 9.957], [0.359, 4.674, 5.714], [1.697, 1.952, 12.672], [9.82, 3.483, 7.736], [7.197, 3.105, 17.312], [0.684, 6.24, 7.923], [6.85, 9.479, 11.938], [0.181, 1.954, 5.701], [3.672, 9.9, 8.005], [10.389, 7.032, 10.508], [10.15, 7.222, 5.724], [4.632, 3.896, 9.623], [7.643, 7.976, 5.802], [10.416, 5.926, 9.32], [6.54, 6.491, 7.6], [8.519, 3.264, 5.433], [5.803, 10.37, 9.704], [8.989, 8.118, 12.27], [5.299, 6.483, 8.612], [2.772, 0.63, 7.403], [9.405, 5.464, 12.544], [7.883, 8.917, 13.056], [7.267, 3.893, 7.655], [9.726, 9.904, 8.874], [1.94, 4.475, 11.134], [4.418, 3.445, 8.104], [9.18, 8.419, 6.229], [9.658, 9.838, 5.553], [4.358, 3.107, 6.534], [4.987, 6.878, 5.522], [2.139, 1.494, 8.632], [2.088, 6.407, 13.385], [1.559, 10.446, 6.561], [7.145, 4.021, 12.138], [0.732, 6.16, 6.293], [6.57, 6.749, 6.012], [5.001, 7.958, 9.321], [3.713, 6.039, 6.184], [9.44, 8.628, 7.848], [3.912, 6.239, 7.788], [5.627, 2.865, 10.34], [4.453, 9.497, 9.378], [2.474, 5.803, 11.933], [8.556, 4.02, 8.61], [9.779, 0.637, 7.797], [7.25, 1.372, 11.459], [8.51, 10.094, 14.034], [2.232, 6.563, 5.792], [1.466, 1.208, 11.233], [5.401, 5.336, 9.721], [0.727, 7.261, 13.12], [8.312, 3.145, 9.921], [10.004, 6.901, 12.097], [7.074, 5.351, 5.362], [8.817, 5.601, 8.933], [0.401, 1.48, 13.557], [9.993, 3.36, 6.124], [0.779, 4.733, 10.023], [3.129, 1.762, 13.298], [3.708, 4.437, 5.836], [0.684, 9.868, 9.574], [3.584, 1.677, 6.445], [1.368, 3.507, 12.267], [7.146, 3.866, 6.03], [3.226, 3.884, 10.37], [3.243, 9.999, 10.377], [8.481, 10.098, 9.889], [10.277, 1.338, 17.976], [5.812, 2.971, 5.8], [4.192, 0.63, 20.921], [0.664, 6.628, 24.585], [7.667, 6.627, 24.578], [4.167, 0.009, 23.108], [5.916, 2.673, 24.208], [7.666, 0.01, 23.109], [5.916, 4.144, 22.815], [9.419, 6.672, 22.622], [9.416, 2.673, 24.215], [7.745, 10.441, 20.978], [9.307, 1.44, 14.61], [7.177, 6.305, 18.309], [3.409, 2.027, 17.613], [5.918, 6.671, 22.622], [9.417, 4.144, 22.824], [9.472, 6.45, 20.51], [7.883, 2.618, 13.989], [0.657, 5.434, 21.006], [2.246, 1.389, 20.527], [7.667, 5.258, 23.105], [7.662, 3.821, 24.635], [5.924, 8.315, 19.62], [0.667, 5.26, 23.111], [6.781, 9.28, 15.63], [9.534, 5.064, 19.066], [7.264, 2.709, 20.4], [7.747, 3.983, 19.058], [9.568, 9.706, 20.403], [4.842, 1.824, 16.211], [4.0, 5.725, 21.024], [2.413, 1.424, 22.626], [2.415, 9.397, 22.824], [6.139, 1.113, 20.334], [0.792, 0.076, 20.987], [7.459, 5.287, 14.494], [0.664, 0.011, 23.111], [5.918, 1.421, 22.625], [2.22, 6.83, 20.544], [2.413, 6.675, 22.627], [2.133, 5.543, 18.959], [4.166, 5.259, 23.106], [3.222, 7.42, 13.974], [4.168, 6.626, 24.581], [3.025, 8.501, 19.994], [9.416, 9.395, 22.819], [4.167, 3.818, 24.634], [8.511, 8.094, 19.604], [5.917, 9.393, 22.818], [0.819, 3.899, 19.165], [3.034, 3.21, 19.303], [5.643, 4.57, 19.32], [0.666, 1.378, 24.586], [7.105, 0.756, 15.837], [5.755, 6.394, 20.351], [2.416, 2.672, 24.211], [3.44, 0.103, 18.109], [7.665, 9.069, 24.636], [0.663, 9.07, 24.636], [8.261, 8.528, 16.924], [9.836, 3.863, 14.832], [4.102, 8.739, 18.388], [2.415, 7.923, 24.212], [4.167, 9.068, 24.635], [0.667, 3.821, 24.638], [7.03, 8.068, 14.12], [7.667, 1.378, 24.585], [0.338, 7.962, 20.441], [4.166, 1.376, 24.58], [2.416, 4.145, 22.822], [9.416, 1.424, 22.628], [5.917, 7.921, 24.208], [9.415, 7.922, 24.208], [1.958, 9.668, 14.89], [7.608, 5.562, 20.881], [0.301, 8.692, 16.581], [3.953, 4.837, 18.65], [10.112, 1.049, 16.4], [2.976, 8.187, 16.737], [7.267, 7.947, 18.264], [8.311, 4.373, 13.558], [4.368, 6.572, 18.626], [3.293, 8.778, 15.116], [0.574, 4.787, 15.673], [10.495, 6.211, 16.258], [5.346, 1.622, 13.803], [6.35, 1.637, 17.241], [9.53, 2.634, 18.596], [1.18, 3.823, 16.973], [4.803, 9.663, 14.959], [3.972, 4.227, 17.149], [5.14, 2.011, 18.659], [1.848, 5.256, 14.518], [5.814, 8.489, 17.186], [6.889, 0.444, 18.427], [0.978, 2.835, 20.785], [1.349, 1.639, 18.418], [9.919, 10.369, 18.598]]}, "structure_after_r2SCAN": {"cell_angstrom": [10.5, 10.5, 30.0], "elements": "Si Si Si Si O Si O O O O O O O O Si O Si O O O O Si Si O Si O Si Si O Si O Si O O Si O O Si Si O Si O O O Si O Si O O O O O O O O Si O O O Si O O O O O O Si O O O Si O O O O Hf Hf Hf O O Hf O Hf O Hf O O Hf O O Hf Hf O O Hf Hf O O Hf Hf O O O O Hf O O Hf O Hf O O Hf O O O O O O O Hf O O O O Hf Hf O O O O O Hf Hf O O O O O O O O Hf Hf O O Sr V O O V V O V V O Sr V O O O O O O O O O O O", "tags": "1011010101001010100110011001000000101001000111001101111100101101010111101222222221111221111221211111112211122121212122121112112122111222121222221111111111111111111111111", "positions_angstrom": [[7.097, 10.431, 10.643], [0.029, 0.477, 6.353], [7.088, 2.9, 10.954], [1.903, 0.398, 9.958], [0.359, 4.674, 5.714], [1.484, 1.937, 12.693], [9.82, 3.483, 7.736], [6.952, 3.161, 17.31], [0.684, 6.24, 7.923], [6.79, 9.443, 11.882], [0.181, 1.954, 5.701], [3.672, 9.9, 8.005], [10.314, 7.052, 10.514], [10.15, 7.222, 5.724], [4.612, 3.885, 9.625], [7.643, 7.976, 5.802], [10.403, 5.952, 9.316], [6.54, 6.491, 7.6], [8.519, 3.264, 5.433], [5.81, 10.377, 9.659], [8.913, 8.098, 12.367], [5.299, 6.483, 8.612], [2.772, 0.63, 7.403], [9.31, 5.456, 12.518], [7.738, 8.878, 13.065], [7.267, 3.893, 7.655], [9.726, 9.904, 8.874], [1.903, 4.446, 11.126], [4.418, 3.445, 8.104], [9.18, 8.419, 6.229], [9.658, 9.838, 5.553], [4.358, 3.107, 6.534], [4.987, 6.878, 5.522], [2.139, 1.494, 8.632], [2.013, 6.359, 13.39], [1.559, 10.446, 6.561], [7.095, 4.019, 12.09], [0.732, 6.16, 6.293], [6.57, 6.749, 6.012], [5.0, 7.956, 9.328], [3.713, 6.039, 6.184], [9.44, 8.628, 7.848], [3.912, 6.239, 7.788], [5.597, 2.834, 10.336], [4.457, 9.496, 9.37], [2.456, 5.736, 11.967], [8.556, 4.02, 8.61], [9.779, 0.637, 7.797], [7.255, 1.351, 11.437], [8.312, 10.064, 14.077], [2.232, 6.563, 5.792], [1.456, 1.16, 11.257], [5.383, 5.324, 9.718], [0.668, 7.213, 13.095], [8.298, 3.135, 9.912], [9.922, 6.891, 12.099], [7.074, 5.351, 5.362], [8.817, 5.601, 8.933], [0.096, 1.496, 13.448], [9.993, 3.36, 6.124], [0.77, 4.769, 10.016], [2.835, 1.778, 13.492], [3.708, 4.437, 5.836], [0.686, 9.861, 9.566], [3.584, 1.677, 6.445], [1.243, 3.48, 12.21], [7.146, 3.866, 6.03], [3.207, 3.852, 10.388], [3.254, 10.006, 10.376], [8.487, 10.08, 9.894], [10.048, 1.401, 17.953], [5.812, 2.971, 5.8], [3.911, 0.698, 20.907], [0.377, 6.718, 24.578], [7.381, 6.718, 24.571], [3.88, 0.099, 23.1], [5.629, 2.764, 24.201], [7.38, 0.101, 23.102], [5.63, 4.234, 22.808], [9.132, 6.762, 22.615], [9.129, 2.763, 24.207], [7.463, 10.513, 20.968], [9.056, 1.449, 14.586], [6.908, 6.377, 18.31], [3.186, 2.093, 17.608], [5.631, 6.762, 22.615], [9.13, 4.234, 22.817], [9.181, 6.532, 20.505], [7.657, 2.67, 14.031], [0.376, 5.52, 20.993], [1.96, 1.486, 20.534], [7.38, 5.349, 23.098], [7.376, 3.911, 24.628], [5.652, 8.399, 19.589], [0.38, 5.351, 23.103], [6.549, 9.322, 15.579], [9.264, 5.145, 19.062], [7.02, 2.769, 20.388], [7.484, 4.043, 19.052], [9.293, 9.788, 20.383], [4.63, 1.903, 16.208], [3.724, 5.825, 21.003], [2.126, 1.514, 22.618], [2.129, 9.487, 22.817], [5.868, 1.181, 20.323], [0.506, 0.169, 20.981], [7.315, 5.349, 14.432], [0.378, 0.101, 23.104], [5.632, 1.511, 22.618], [1.926, 6.923, 20.547], [2.126, 6.765, 22.62], [1.892, 5.622, 18.966], [3.88, 5.35, 23.099], [3.138, 7.378, 13.982], [3.881, 6.716, 24.574], [2.718, 8.557, 19.887], [9.129, 9.486, 22.812], [3.88, 3.909, 24.626], [8.222, 8.172, 19.604], [5.63, 9.483, 22.811], [0.548, 3.997, 19.168], [2.78, 3.266, 19.309], [5.374, 4.62, 19.342], [0.379, 1.468, 24.578], [6.884, 0.796, 15.828], [5.484, 6.479, 20.335], [2.13, 2.763, 24.204], [3.251, 0.154, 17.993], [7.378, 9.16, 24.628], [0.376, 9.161, 24.629], [8.011, 8.584, 16.904], [9.663, 3.9, 14.79], [3.848, 8.797, 18.323], [2.128, 8.013, 24.205], [3.88, 9.158, 24.628], [0.38, 3.911, 24.631], [6.813, 8.069, 14.095], [7.38, 1.468, 24.577], [0.052, 8.041, 20.45], [3.879, 1.467, 24.573], [2.13, 4.236, 22.815], [9.129, 1.514, 22.621], [5.63, 8.012, 24.201], [9.129, 8.012, 24.201], [1.74, 9.619, 14.722], [7.326, 5.64, 20.879], [0.009, 8.789, 16.411], [3.695, 4.908, 18.658], [9.914, 1.115, 16.364], [2.746, 8.248, 16.661], [6.994, 8.021, 18.242], [8.182, 4.402, 13.541], [4.133, 6.621, 18.59], [3.1, 8.797, 15.04], [0.378, 4.847, 15.637], [10.289, 6.304, 16.12], [5.095, 1.736, 13.833], [6.118, 1.683, 17.239], [9.297, 2.7, 18.564], [0.902, 3.937, 16.993], [4.587, 9.727, 14.892], [3.71, 4.284, 17.157], [4.895, 2.083, 18.648], [1.719, 5.222, 14.525], [5.57, 8.53, 17.137], [6.615, 0.481, 18.427], [0.683, 2.924, 20.775], [1.119, 1.68, 18.403], [9.648, 10.444, 18.575]]}, "run_times": ["melt and quench of 2 cells with the learned potential PET-MAD, 64 runs (169 atoms): 2,301 to 7,429 s each on 4 vCPUs (AMD EPYC, Intel Xeon).", "r²SCAN relaxation, 128 runs (169 atoms): 111 to 795 s each on 16 vCPUs (AMD EPYC, Intel Xeon).", "HSE06 single point, 4 runs (169 atoms): 723 to 1,147 s each on 16 vCPUs (AMD EPYC, Intel Xeon)."]}